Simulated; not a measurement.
{"formula": "Mg2Al2Te2Se3", "space_group": "P-3m1", "property": "refractive index and optical absorption", "method": {"name": "r²SCAN+rVV10 by independent particles, moved to HSE06's gap, without excitons, local fields, phonons or spin–orbit coupling", "program": "dft", "known_error": "In our tests on 54 crystals with direct gaps over 1.2 eV, it missed the refractive index measured below the gap by 3% on average, while Abbe numbers were about a quarter too high, and absorption near the edge was often only half the measured."}, "notes": ["Local fields would lower the index and the absorption most for light polarised perpendicular to its layers. In our tests on four layered semiconductors, that index less the one within the layers was 0.2 to 0.6 too high, so a large birefringence may be half the real one, and a small one many times too small or of the wrong sign. If p, d or f levels of Te form a band edge, spin–orbit coupling mixes them, which can brighten a weak or forbidden transition, though not one that parity forbids, and can shrink the spread between polarisations.", "The onsets share the error of HSE06's gap. In our tests on 150 semiconductors to which it gave 1 to 4 eV, HSE06 missed the measured gap by 0.3 eV on average, and was up to about 1 eV too narrow in ionic ones.", "The remaining notes are on the crystal's structure and ground state.", "The gap in r²SCAN+rVV10 is typically 20 to 30% too narrow, by our tests.", "With spin–orbit coupling a gap in r²SCAN+rVV10 is usually too narrow, so it needn't be nearer the real one than the gap without."], "structure": {"cell": {"a": 4.038, "c": 16.566}, "sites": [["Mg", "2d", "1/3", "2/3", 0.0943], ["Al", "2d", "1/3", "2/3", 0.6854], ["Te", "2d", "1/3", "2/3", 0.3907], ["Se", "1a", 0, 0, 0], ["Se", "2d", "1/3", "2/3", 0.8241]], "relaxed_in": "r²SCAN+rVV10", "starting_structure": "a calculated one, made by putting other elements into a structure from the Materials Project or the Crystallography Open Database and relaxing it with the learned potential PET-OMat"}, "values": {"refractive_index_at_long_wavelengths": 2.48, "electronic_permittivity": 6.14, "refractive_index_at_589_nm": 2.64, "refractive_index_at_589_nm_by_polarisation": {"across c": 2.63, "along c": 2.64}, "birefringence_at_long_wavelengths": 0.01, "birefringence_at_589_nm": 0.01, "abbe_number": 12, "onset_of_direct_absorption_at_1_per_μm_eV": 3.02, "onset_above_band_gap_eV": 0.44, "onset_of_direct_absorption_at_10_per_μm_eV": 3.75, "direct_absorption_at_589_nm_per_μm": 0, "efficiency_of_an_ideal_solar_cell_0.5_μm_thick_by_direct_absorption_percent": 3.4}, "ground_state": {"method": "r²SCAN+rVV10", "program": "dft", "energy_above_hull_meV_per_atom": 3, "magnetic_order": "none"}, "notes_on_the_results": {"notes": ["Every transition is moved up by 0.40 eV, which makes the least direct gap 2.97 eV, as in HSE06. The band gap in HSE06 is 2.58 eV, and without phonons nothing is absorbed between the two.", "The transition across r²SCAN+rVV10's least direct gap, at M, is weak: its Kane energy 2|p|²/m is 0.52 eV, as a mean over polarisations (0.77 across c and 0.00 along c). The first transition at that point whose mean Kane energy is 1 eV or more lies 1.65 eV higher.", "Some polarisation reaches 1 per μm at 3.00 eV, and at 3.24 eV all of them do, a spread of 0.25 eV. By axis, it is first reached at 3.00 eV across c and 3.24 eV along c. In between, the strongest absorption falls back to 1.6 per μm, at 3.16 eV.", "Up to 10 eV, the mean ε₂, smoothed, has a peak of 16 at 5.1 eV.", "Sunlight (AM1.5G) offers 5.3 mA/cm² above the band gap of 2.58 eV, of which a film 500 nm thick on a mirror, with no reflection at its front, absorbs 1.6 by direct transitions. With only the radiative loss of a perfect absorber with that gap, a film's efficiency would be 3.4%. With so indirect a gap a real film also absorbs with a phonon's help, as silicon does, and could be far more efficient.", "Spin–orbit coupling, which is left out, narrows the band gap by 0.17 eV, but hardly changes the least direct one."]}, "run_times": {"this_property": ["HSE06 single point (9 atoms, 72 k-points): 21 s on 16 vCPUs (Intel Xeon).", "r²SCAN+rVV10 single point with independent-particle optics, 2 runs (9 atoms, 98 k-points): 19 s (1 k-point for the optics, 19 empty bands) and 4.3 min (43 empty bands) on 4 vCPUs (AMD EPYC).", "Together these used 24 vCPU-minutes."]}}